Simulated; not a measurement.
{"formula": "MoO3", "space_group": "Pnma", "property": "an insulator's quasiparticle gap, as photoemission measures it", "method": {"name": "G₀W₀, starting from the crystal as relaxed in r²SCAN+rVV10", "program": "dft", "settings": {"start": "HSE06"}, "as_run": ["G₀W₀ from HSE06, by the DFT code, on the structure that r²SCAN+rVV10 relaxed in the DFT code, with the screening's full dependence on frequency and without spin–orbit coupling or phonons."], "by_quantity": ["band gap, least direct gap: G₀W₀ from HSE06"], "in_general": "One step of many-body perturbation theory corrects a starting functional's band edges for screened exchange and correlation. Excitons, phonons and spin–orbit coupling, which usually lower absorption edges, are left out. Started from r²SCAN it averaged 0.1 eV above 24 simple solids' measured gaps, and started from HSE06 0.3, scattering by 0.2. From r²SCAN, shallow filled d levels left gaps too narrow, by 1.4 eV in CuCl and 0.5 in ZnO, probably partly because our basis is incomplete. The DFT code calculates the quasiparticle levels. Our own scripts extrapolate them in plane waves and k-points, interpolate the corrections onto the crystal's denser bands, and for heavy atoms may estimate spin–orbit coupling from its effect in r²SCAN."}, "notes": ["G₀W₀ from HSE06, by the DFT code, on the structure that r²SCAN+rVV10 relaxed in the DFT code, with the screening's full dependence on frequency and without spin–orbit coupling or phonons."], "caution": "Some of these results are doubtful; see the notes after them.", "values": {"band_gap_by_G₀W₀_from_HSE06_in_eV": 3.99, "least_direct_gap_by_G₀W₀_from_HSE06_in_eV": 5.01, "excess_of_the_least_direct_gap_over_the_band_gap_by_G₀W₀_from_HSE06_in_eV": 1.02}, "structure": {"cell": {"a": 13.766, "b": 3.677, "c": 3.907}, "sites": [["Mo", "4c", 0.105, 0.25, 0.0779], ["O", "4c", 0.0889, 0.25, 0.5205], ["O", "4c", 0.2256, 0.25, 0.0345], ["O", "4c", 0.4338, 0.25, 0.4999]], "relaxed_in": "r²SCAN+rVV10", "starting_structure": "a measured one from the Crystallography Open Database"}, "notes_on_the_results": {"notes": ["Band gap by G₀W₀: 3.99 eV, indirect, from the zone-boundary point k = (0, 0.5, 0.5) to Γ. The least direct gap is 5.01 eV, at Γ. Here k is in the reciprocal axes of the conventional cell.", "In HSE06, G₀W₀'s two edge states lie 3.27 eV apart. With bare exact exchange in place of HSE06's exchange and correlation they would lie 11.8 eV apart, so screening takes back 7.8 eV. The quasiparticles' weights Z are 0.76 at the top and 0.80 at the bottom.", "Convergence: 30 k-points, with the screening and the empty bands cut off at 100 eV, give an unconverged 3.86 eV. Extrapolating the mesh, from 12 and 30 points, changes that by −0.01 eV. Extrapolating the basis, by runs with harder PAW files and cutoffs of up to 260 eV on a coarser mesh, from r²SCAN, and by a remainder that is fitted to higher cutoffs in small cells, changes it by +0.14 eV. An edge lies between the mesh's points, where the correction is interpolated. The numerical error is about ±0.08 eV, mostly from the basis.", "Spin–orbit coupling changes r²SCAN's gap by under 0.02 eV."], "on_the_method": {"caveats": ["An edge lies between the mesh's points, where the correction is interpolated. The numerical error is about ±0.08 eV, mostly from the basis."], "uncertainty_of_the_calculation": {"band gap": "0.08 eV"}}}, "run_times": {"this_calculation": ["G₀W₀@HSE06 quasiparticle energies with their ground state (16 atoms, 12 k-points, 513 bands, 100 eV screening cutoff): 4.8 min on 4 vCPUs (AMD EPYC).", "G₀W₀@HSE06 quasiparticle energies with their ground state (16 atoms, 30 k-points, 513 bands, 100 eV screening cutoff): 10 min on 16 vCPUs (AMD EPYC).", "G₀W₀@r²SCAN quasiparticle energies with their ground state, 3 runs (16 atoms, 4 k-points): from 34 s (513 bands, 100 eV screening cutoff) to 6.0 min (1,016 bands, 165 eV screening cutoff) on 4 vCPUs (AMD EPYC), summing to 7.6 min.", "G₀W₀@r²SCAN quasiparticle energies with their ground state (16 atoms, 4 k-points, 1,947 bands, 260 eV screening cutoff): 4.6 min on 16 vCPUs (AMD EPYC).", "r²SCAN+rVV10 single point with band energies (16 atoms, 50 k-points, bands at 12 k-points): 12 s on 4 vCPUs (AMD EPYC).", "r²SCAN single point, 2 runs (16 atoms): 5 s (50 k-points) and 10 s (196 k-points) on 4 vCPUs (AMD EPYC).", "r²SCAN single point with band energies (16 atoms, 50 k-points, bands at 67 k-points): 10 s on 16 vCPUs (Intel Xeon).", "r²SCAN single point with band energies (16 atoms, 50 k-points, bands at 8 k-points): 6 s on 4 vCPUs (AMD EPYC).", "r²SCAN+SOC single point with band energies (16 atoms, 50 k-points, with a search for the band edges over many further k-points): 2.8 min on 16 vCPUs (AMD EPYC).", "Together these used 5.6 vCPU-hours."]}}